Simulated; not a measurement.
{"formula": "LaGa2Al", "space_group": "Cmcm", "property": "orbital make-up of the electronic states", "method": {"name": "r²SCAN, with Löwdin's projections of the states", "program": "our DFT code", "known_error": "In our tests on 61 crystals, our DFT code and VASP agreed within 0.05 eV on a centre and 1 point on a share nine times in ten, but another choice of orbitals often changes a share by 10 to 60% of itself, and typically moves a centre by 0.1 eV, or by 0.3 for an early metal's d and 0.7 for a metal's p."}, "notes": ["Our DFT code projects the states on free atoms' orbitals, made orthogonal by Löwdin's method, and our own script averages over energy, so counts and shares are approximate.", "A shell's centre is the mean energy of the middle 80% of its filled states, over all its element's atoms, and its marks are the means around their 10% and 90% points. Its count includes its share of the bonds, so a formally empty shell has one too.", "Energies are from the Fermi level, and states are counted down to −12 eV, or −17 for La 5d, Ga 4s, Ga 4p and Al 3p. A shell may have gaps between its marks, so its centre is a mean and needn't be a level. Weight in a distant band can pull a mark far out, and the centre too.", "Densities of states are of both spins, and are converged to about 5%, except beside narrow peaks and in dips. Those at the Fermi level are averaged over about 0.1 eV, so beside a steep edge they take in its tail.", "The rest of the states lies in shells that aren't named, such as most elements' outer s, or in no orbital, as between the atoms. Most metals' empty p shells aren't projected on, so their neighbours' counts and shares take in part of that weight.", "The d shell of La is wide enough to take in part of the neighbours' states, so its weight in the filled states and at the Fermi level can be too high.", "The f shell of La is empty in the free atom, so its count is mixed in from other states, and its weight in the filled states and at the Fermi level depends much on the projection."], "values": {"filled_shells": {"La 5d": {"electrons_per_atom": 2.3, "centre_eV": -2.02, "lower_mark_eV": -5.7, "upper_mark_eV": -0.5}, "La 4f": {"electrons_per_atom": 0.1, "centre_eV": -1.35, "lower_mark_eV": -4.2, "upper_mark_eV": -0.2}, "Ga 4s": {"electrons_per_atom": 1.1, "centre_eV": -5.88, "lower_mark_eV": -9.5, "upper_mark_eV": -2.2}, "Ga 4p": {"electrons_per_atom": 2.0, "centre_eV": -2.9, "lower_mark_eV": -7.9, "upper_mark_eV": -0.7}, "Al 3p": {"electrons_per_atom": 1.9, "centre_eV": -3.26, "lower_mark_eV": -8.6, "upper_mark_eV": -0.7}}, "states_at_the_fermi_level_per_eV_per_atom": 0.29, "mean_states_per_eV_per_atom_in_ranges_from_the_fermi_level": {"−1.5 to 0 eV": 0.56, "−0.3 to 0 eV": 0.33, "0 to 0.3 eV": 0.24, "0 to 1.5 eV": 0.39}, "shares_at_the_fermi_level_percent": {"La 5d": 35, "Ga 4p": 35, "Al 3p": 16, "La 4f": 6, "Ga 4s": 3, "the rest": 4}, "states_at_the_fermi_level_per_eV_per_atom_of_its_element": {"La 5d": 0.41, "La 4f": 0.068, "Ga 4s": 0.017, "Ga 4p": 0.2, "Al 3p": 0.19}}, "structure": {"cell": {"a": 6.719, "b": 11.576, "c": 4.496}, "sites": [["La", "4c", 0, 0.1659, 0.25], ["Ga", "8g", 0.2079, 0.4266, 0.25], ["Al", "4c", 0, 0.6277, 0.25]], "relaxed_in": "r²SCAN", "starting_structure": "a calculated one from the Open Quantum Materials Database"}, "ground_state": {"method": "r²SCAN", "program": "our DFT code", "energy_above_hull_meV_per_atom": 62, "magnetic_order": "none"}, "notes_on_the_results": {"notes": ["Within 1.5 eV of the Fermi level the density of states, per eV and atom and averaged over about 0.1 eV, is highest (0.78) at −1.00 eV. It stays above half of that from −2.28 to −0.43 eV, which reaches beyond those 1.5 eV. Within 1.5 eV of the Fermi level it is lowest (0.23) at +0.15 eV.", "The remaining notes are on the crystal's structure and ground state.", "The crystal lies 62 meV per atom above another structure of this formula, one built by analogy with a form of LaZn₂Al, in space group C2/m."]}, "run_times": {"this_property": ["Our DFT code, r²SCAN single point with density of states (8 atoms, 288 k-points, 2,160-point k-mesh for the density of states): 19 s on 16 vCPUs (AMD EPYC)."]}}